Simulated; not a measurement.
{"formula": "In2Sn3S7", "space_group": "P2_1/m", "property": "Bader charges", "method": {"name": "r²SCAN, with Bader's analysis of the density", "program": "our DFT code", "known_error": "In our tests on over 100 crystals, our DFT code's and VASP's mean charges of an element differed by 0.01 e in the median, and by about 0.3 e at most, in perchlorates, where our DFT code's match a calculation with all the electrons."}, "notes": ["Sites are numbered by element in the order of the structure's list, and are given only where an element's atoms differ by 0.05 e or more.", "A Bader charge is not an oxidation state: in a salt it's usually smaller, and in an alloy it also counts how the atoms share the space.", "Our own script averages the atoms' charges, and gives any maximum of the density on a bond between two like atoms of a non-metal or metalloid to those atoms.", "The values leave out spin–orbit coupling."], "structure": {"cell": {"a": 11.529, "b": 3.791, "c": 13.237, "beta": 105.67}, "sites": [["In", "2e", 0.0193, 0.25, 0.1247], ["In", "2e", 0.9717, 0.25, 0.6095], ["Sn", "2e", 0.302, 0.25, -0.0152], ["Sn", "2e", 0.3414, 0.25, 0.7202], ["Sn", "2e", 0.3894, 0.25, 0.389], ["S", "2e", 0.1053, 0.25, 0.8191], ["S", "2e", 0.1555, 0.25, 0.3275], ["S", "2e", 0.5892, 0.25, 0.734], ["S", "2e", 0.6037, 0.25, 0.1266], ["S", "2e", 0.6195, 0.25, 0.475], ["S", "2e", 0.8603, 0.25, 0.9394], ["S", "2e", 0.8833, 0.25, 0.4104]], "relaxed_in": "r²SCAN", "starting_structure": "a calculated one from the Materials Project"}, "values": {"mean_charges_e": {"In": 1.43, "Sn": 1.3, "S": -0.97}, "charges_of_unlike_sites_e": {"Sn1": 1.12, "Sn2": 1.1, "Sn3": 1.67, "S1": -1.01, "S2": -0.95, "S3": -0.88, "S4": -1.02, "S5": -0.92, "S6": -1.01, "S7": -0.96}, "mean_basin_volumes_Å3": {"In": 15.2, "Sn": 20.7, "S": 26.6}}, "ground_state": {"method": "r²SCAN", "program": "our DFT code", "energy_above_hull_meV_per_atom": 41, "magnetic_order": "none"}, "notes_on_the_results": {"notes": ["The remaining notes are on the crystal's structure and ground state.", "At its size, the gap in r²SCAN is typically 20 to 40% too narrow, by our tests, and can be under half the real one."]}, "run_times": {"this_property": ["Our DFT code, r²SCAN single point with Bader charges (24 atoms, 72 k-points): 11 s on 16 vCPUs (AMD EPYC)."]}}